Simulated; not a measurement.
{"formula": "Rb2MgHg2Se4", "space_group": "C2/m", "property": "electric field gradients and quadrupole couplings", "method": {"name": "r²SCAN+rVV10", "program": "dft", "known_error": "These runs use's own PAW data, which differ from the ground state's."}, "notes": ["The gradients are for atoms at rest. Vzz is the tensor's principal value of largest size. A coupling is the size of eQVzz/h, for the isotope's tabulated quadrupole moment Q (Stone, IAEA, INDC(NDS)-0833, 2021). A site's number counts its element's sites in the structure's order.", "Spin–orbit coupling is left out, which can move the gradients at and beside Hg. In our tests it moved some heavy elements' by next to nothing, and Bi's in Bi₂Se₃ by over half.", "We haven't compared a gradient at Hg with measurement, so the known error doesn't cover it.", "The remaining notes are on the crystal's structure and ground state.", "The gap in r²SCAN+rVV10 is typically 20 to 30% too narrow, by our tests."], "caution": "Some of these results are doubtful; see the notes after them.", "values": {"sites": {"Rb": {"Vzz_1e21_V_per_m2": 1.8, "asymmetry": 0.69, "isotope": "87Rb", "quadrupole_coupling_size_MHz": 5.8, "highest_NQR_line_MHz": 3.12}, "Mg": {"Vzz_1e21_V_per_m2": 3.04, "asymmetry": 0.15, "isotope": "25Mg", "quadrupole_coupling_size_MHz": 14.6, "highest_NQR_line_MHz": 4.37}, "Hg": {"Vzz_1e21_V_per_m2": 19.2, "asymmetry": 0.84, "Vzz_axis": "towards a neighbouring Se", "isotope": "201Hg", "quadrupole_coupling_size_MHz": 180, "highest_NQR_line_MHz": 99.7}, "Se1": {"Vzz_1e21_V_per_m2": -7.51, "asymmetry": 0.36}, "Se2": {"Vzz_1e21_V_per_m2": 24.3, "asymmetry": 0.48}}}, "structure": {"cell": {"a": 16.57, "b": 4.12, "c": 7.871, "beta": 107.19}, "sites": [["Rb", "4i", 0.1229, 0, 0.5536], ["Mg", "2a", 0, 0, 0], ["Hg", "4i", 0.3362, 0, 0.0133], ["Se", "4i", 0.213, 0, 0.2077], ["Se", "4i", 0.4899, 0, 0.2239]], "relaxed_in": "r²SCAN+rVV10", "starting_structure": "a calculated one from the Alexandria database"}, "ground_state": {"method": "r²SCAN+rVV10", "program": "dft", "energy_above_hull_meV_per_atom": 52, "magnetic_order": "none"}, "notes_on_the_results": {"notes": ["Where the asymmetry is near 1, Vzz's sign and axis say little."]}, "run_times": {"this_property": ["r²SCAN+rVV10 single point with electric field gradients (9 atoms, 160 k-points): 23 s on 4 vCPUs (Intel Xeon)."]}}